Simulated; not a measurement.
{"formula": "Na3Y2USe6", "space_group": "C2/m", "property": "magnetic ground state among collinear orders", "method": {"name": "r²SCAN+rVV10", "program": "dft", "known_error": "On compounds of Ce, Yb and the actinides in our tests, it told rightly whether a magnet has a net moment or is an antiferromagnet in 29 of 41, and gave moments to 30 of 43 that have no magnetic order. Its competing phases and elements may have used any of our builds. Put on one zero, their energies agreed within 0.13 meV per atom in nine of ten, but about one magnetic run in fifty ended in another state."}, "notes": ["The moments are spins alone, and a site's is that within a sphere whose radius is about 0.4 of its atom's shortest bond.", "The values with spin–orbit coupling rest on a further run, with no atom moved and the spins started along c. All the others leave it out. A small change in an actinide's spin doesn't show that the coupling matters little.", "A partly filled 5f shell has several states in r²SCAN, and a calculation can end in one that is up to 0.1 eV per atom above the lowest, with another gap and another ranking of the magnetic orders.", "The moments on uranium are the spins alone, without the orbital moment, which opposes the spin and is usually as large or larger. The real moments on uranium, and their order, may be quite different, or they may vanish.", "r²SCAN puts the filled 5f levels of uranium too high and the empty ones too low, so the real gap may be much wider than r²SCAN's.", "The ground state's two gaps alone don't show whether spin–orbit coupling has inverted the bands.", "With spin–orbit coupling a gap in r²SCAN+rVV10 is usually too narrow, unless the bands are inverted, so it needn't be nearer the real one than the gap without."], "caution": "Some of these results are doubtful; see the notes after them.", "values": {"magnetic_order": "ferromagnetic", "kind_of_order_is_decided_in_this_method": false, "net_moment_μB_per_formula_unit": 3.0, "magnetisation_T": 0.11, "site_moments_μB": {"U": 2.68}, "with_spin_orbit": {"sizes_of_spin_moments_μB": {"U": 2.54}, "net_spin_moment_μB_per_formula_unit": 2.88}, "without_it_on_the_same_k_points": {"sizes_of_spin_moments_μB": {"U": 2.68}, "net_spin_moment_μB_per_formula_unit": 3.0}, "list_of_orders": [{"order": "spins opposed in none of the U–U pairs at 7.20 Å and all at 7.28 Å", "energy_meV_per_magnetic_atom": 0.0}, {"order": "parallel spins", "energy_meV_per_magnetic_atom": 0}, {"order": "spins opposed in 1/3 of the U–U pairs at 7.20 Å and all at 7.28 Å", "energy_meV_per_magnetic_atom": 0.1}, {"order": "spins opposed in 2/3 of the U–U pairs at 7.20 Å and none at 7.28 Å", "energy_meV_per_magnetic_atom": 0.2}]}, "structure": {"cell": {"a": 7.201, "b": 12.476, "c": 7.284, "beta": 109.26}, "sites": [["Na", "2a", 0, 0, 0], ["Na", "4g", 0, 0.3343, 0], ["Y", "4h", 0, 0.1668, 0.5], ["U", "2d", 0, 0.5, 0.5], ["Se", "4i", 0.238, 0, 0.7359], ["Se", "8j", 0.2489, 0.3297, 0.7354]], "relaxed_in": "r²SCAN+rVV10", "starting_structure": "a calculated one from the Alexandria database"}, "ground_state": {"method": "r²SCAN+rVV10", "program": "dft", "energy_above_hull_meV_per_atom": 6}, "notes_on_the_results": {"notes": ["By their coarse meshes of k-points, the list's energies can be several meV off.", "The lowest orders that were compared lie within 1 meV per magnetic atom of each other, so in this method the crystal would order only below about 10 K, if at all, unless other pairs of spins couple more strongly.", "The magnetic order is undecided, since the lowest states are too close to rank with confidence. One of them has opposed spins and no net moment, and the values are for another.", "This is the lowest state found from eight collinear starts. The list's distances and energies, per U, are from rougher runs with fewer k-points, on the structure relaxed from parallel spins. With the full k-points, and relaxed only where that promised a gain, the best other state lies 0.4 meV per U higher. The gap depends on the order: in r²SCAN+rVV10 and on the same k-points, another state, with opposed spins and no net moment, has a gap that is 0.07 eV wider. In the rougher runs, an opposed order at +0.2 meV per U has a gap in r²SCAN+rVV10 that is 0.13 eV wider than parallel spins'. The list leaves out further states, from +0.3 up."]}}